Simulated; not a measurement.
{"formula": "CaCu2O4", "space_group": "I4_1/a", "property": "point defect", "of": {"defect": "Fe on Cu's site"}, "method": {"name": "r²SCAN supercell at one k-point, searched from several starting structures in PBEsol, relaxed in VASP, given its energies by single points in our DFT code, corrected for its size, and set against HSE06's band edges", "program": "VASP 6.6.1 for the supercells' structures, with our DFT code for their energies, our DFT code for the band edges and the permittivity, and pydefect 0.10.1 for the correction", "known_error": "Twenty-nine levels of Ti to Cu, nearly all in tetrahedral semiconductors, were 0.2 eV from measured ones on average, but both in gaps of over 3.5 eV were 0.8 too high; formation energies were 0.5 eV off for Schottky and Frenkel pairs, nearly all in halides, and a like calculation of neutral oxygen vacancies was 0.8 eV off. All those tests but the oxygen vacancies' had VASP's energies for the supercells, and not our DFT code's. The cells weren't relaxed again in our DFT code, which would usually change the energies only slightly. A capture's relaxation and emission peak are more sensitive to that."}, "notes": ["Charges from +1 to −3 were calculated, in a supercell of 84 atoms whose images lie 10.2 Å apart. There, at one mean-value k-point, away from Γ, VASP relaxed 27 defect structures with PBEsol, and then, with r²SCAN, the best at each charge that the defect held. A relaxation stops, often at its first step in the second functional, once it is predicted to gain under 4 meV more in the first or 8 meV in the second, and that gain is counted. One that runs out of steps may have up to 50 meV left. The size correction (after Kumagai and Oba) uses a static permittivity of 10.1 to 14.5 by axis.", "Only the nearest neighbours are listed, so longer bonds may be left out.", "The remaining notes are on the crystal's structure and ground state.", "In our tests on oxides and fluorides of Cu or Ag that is beyond divalent, the gap in r²SCAN was typically 45 to 65% narrower than HSE06's, which may itself be too wide."], "caution": "Some of these results are doubtful; see the notes after them.", "structure": {"origin_choice": 2, "cell": {"a": 5.706, "c": 9.391}, "sites": [["Ca", "4a", 0, 0.25, 0.125], ["Cu", "8d", 0, 0, 0.5], ["O", "16f", 0.1423, 0.0246, 0.3257]], "relaxed_in": "r²SCAN", "starting_structure": "a calculated one from the Materials Project"}, "values": {"host_band_gap_eV": 2.27, "stable_charges": [1, 0], "transition_levels": [{"charges": "+1/0", "above_valence_band_eV": 1.71, "below_conduction_band_eV": 0.56}], "formation_energy_with_fermi_level_at_valence_band_top_eV": {"+1": -1.22, "0": 0.49}, "formation_energy_with_fermi_level_in_mid_gap_eV": -0.08, "growth_for_these_energies": {"chemical_potentials_from_elements_at_0_K_eV": {"Fe": -3.15, "Cu": -0.7}, "in_equilibrium_with": ["solid CaCu₃O₄ from the Materials Project", "solid Ca₂CuO₃ from the Materials Project", "solid Ca₂FeO₄ (structure by analogy)"]}, "unpaired_electrons": {"+1": 4, "0": 3}, "capture_of_a_carrier": {"charge_before": 0, "captures": "hole", "zero_phonon_line_eV": 1.71, "relaxation_energy_eV": 0.14, "mean_phonon_energy_meV": null, "huang_rhys_factor": null, "classical_barrier_to_nonradiative_capture_eV": null, "emission_peak_if_radiative_eV": 1.57, "emission_width_at_300_K_eV": 0.2}}, "ground_state": {"method": "r²SCAN", "program": "our DFT code", "energy_above_hull_meV_per_atom": 0, "magnetic_order": "none"}, "notes_on_the_results": {"notes": ["Aligned by the mean electrostatic potential, HSE06's valence-band top lies 0.99 eV below r²SCAN's, and its conduction-band bottom 0.36 eV above r²SCAN's, whose gap is 0.91 eV with the supercell's settings. Unless it is said below, a deep level stays put while those edges move, so its depth changes by that edge's shift.", "The formation energies and levels are from single points in our DFT code with r²SCAN, at the same k-point, on the structures that VASP relaxed: the perfect cell's and the defect's at charges of +1 and 0. The elements' energies are our DFT code's too, as the chemical potentials are. The structures, the spins, the orbitals that decide which states count and the relaxation that follows a capture are VASP's. So are r²SCAN's own gap and band edges above. Any other structure's energy is VASP's, plus the two codes' difference at the nearest of those charges.", "At a charge of 0, with three unpaired electrons and 78% of the atoms' spin on one Fe, it has 4 O at 1.83 Å, where Cu had 4 O at 1.83 Å. At a charge of +1, with four unpaired electrons and 83% of the atoms' spin on one Fe, it has 4 O at 1.81 Å, where Cu had 4 O at 1.83 Å.", "By these energies the crystal can't form from O₂ at 1000 K and 1 bar (−1.10 eV for O), so the growth that needs the least of that gas is taken, whether or not it is the best.", "At a charge of 0 the defect can capture a hole from the valence-band top, which frees 1.71 eV. The atoms then move, by 0.7 amu^½ Å in mass-weighted distance, and give 0.14 eV to phonons, so the emission peaks at 1.57 eV. Of that relaxation, 0.07 eV is the correction for the cell's size, mostly for the ions' polarisation beyond it. The motion and its forces are only those within the cell. They relax too little within the cell for the phonons' energy to be told from noise, but by a classical estimate the band is 0.20 eV wide at half its height at 300 K. As it came, that energy is 57 meV, for a Huang–Rhys factor of 2.4, which is only for information. The two states' parabolas cross 4.5 eV up, which is the classical barrier to capture without light. Any error in HSE06's gap passes into these energies. This isn't the light of a transition within Fe's own d or f shells, which wasn't calculated. With so little relaxation the barrier can't be told from noise either. In our tests in GaN, this method's emission peaks were 0.15 to 0.9 eV too low.", "At a charge of 0 at least one starting structure didn't settle, or rearranged the whole cell, and is left out. Where Fe has a partly filled d or f shell, its levels are less sure, since r²SCAN misplaces such a shell.", "With the Fermi level less than 1.22 eV above the valence-band top its energy is below zero, so it would form until it had pushed the Fermi level back.", "The remaining notes are on the crystal's structure and ground state.", "Learned potentials relaxed some other structures of this formula and put them higher, and DFT didn't calculate them, so one may still be lower."]}, "run_times": {"this_property": ["Our DFT code, r²SCAN single point, 4 runs: from 4 s (14 atoms, 4×4×4 k-mesh) to 4.2 min (84 atoms, 1 k-point, spin-polarised) on 4 vCPUs, summing to 9.2 min.", "Our DFT code, HSE06 single point with band energies (14 atoms, 5×5×5 k-mesh, bands at 2 k-points): 71 s on 16 vCPUs (AMD EPYC).", "Our DFT code, r²SCAN single point with band energies (14 atoms, 5×5×5 k-mesh, bands at 4 k-points): 27 s on 4 vCPUs (AMD EPYC 7571).", "Our DFT code, r²SCAN DFPT Γ-point phonons, permittivity and Born charges with their ground state (14 atoms, 144 k-points, further k-points of its own for the field's response): 92 s on 16 vCPUs (AMD EPYC).", "pydefect, finite-size charge corrections, 28 runs: 2 to 4 s each on 4 vCPUs (AMD EPYC), summing to 70 s.", "Its runs, timed or not, include those on the perfect crystal, and any on an element, but not those behind its hull of competing phases."]}}